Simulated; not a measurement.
{"formula": "Sr2Pd4ZnSi3", "space_group": "P-4m2", "property": "electron–phonon coupling and superconductivity", "method": {"name": "Harmonic phonons and their coupling to the electrons by linear response in r²SCAN, without spin–orbit coupling, and then the isotropic Eliashberg equations, with an assumed μ* of 0.13, the conventional value (arXiv:cond-mat/9604124), which we take at the phonons' root mean square energy", "program": "dft", "known_error": "In our tests on 39 superconductors it gave 0.3 to 5.5 times the measured transition temperature, and typically 1.3 times, on 20 its λ was typically 1.5 times the value inferred from experiment, and a few metals that hardly superconduct, or don't, got transitions of up to 12 K."}, "notes": ["The mesh of phonons stands for a supercell 12 Å wide. The electrons' smearing of 0.4 eV, with which the phonons were calculated, can hide a weak charge-density wave. For the sums over the Fermi surface, the phonons and their coupling were interpolated onto a much denser mesh.", "Spin fluctuations are left out, and if they are strong here they would lower the transition, or remove it.", "Our own script gets the gap at 0 K, which is Δ and not 2Δ, from the isotropic transition by Mitrović's fit, the coherence length from that gap, and the penetration depth from λ and the plasma energy, as means over directions for a crystal without defects."], "structure": {"cell": {"a": 4.358, "c": 9.869}, "sites": [["Sr", "2g", 0, 0.5, 0.2522], ["Pd", "1a", 0, 0, 0], ["Pd", "1b", 0.5, 0.5, 0], ["Pd", "2g", 0, 0.5, 0.6304], ["Zn", "1c", 0.5, 0.5, 0.5], ["Si", "1d", 0, 0, 0.5], ["Si", "2g", 0, 0.5, 0.8798]], "relaxed_in": "r²SCAN", "starting_structure": "a calculated one from the Alexandria database"}, "values": {"electron_phonon_coupling_lambda": 0.68, "lambda_by_the_element_that_moves": {"Sr": 0.09, "Pd": 0.38, "Zn": 0.06, "Si": 0.15}, "three_lowest_branches_share_of_lambda_percent": 40, "most_strongly_coupled_share_of_the_zone_that_gives_half_of_lambda_percent": 43, "superconducting_temperature_K": 2.5, "superconducting_temperature_at_other_mu_star_K": {"0.10": 3.5, "0.16": 1.8}, "superconducting_temperature_anisotropic_K": 2.7, "superconducting_temperature_by_mcmillans_formula_K": 3.0, "superconducting_temperature_by_allen_and_dynes_formula_K": 3.1, "superconducting_gap_meV": 0.39, "gap_spread_percent": 44, "london_penetration_depth_nm": 55, "coherence_length_nm": 180, "sommerfeld_coefficient_with_phonon_enhancement_mJ_per_K2_per_mol_of_formula_units": 19, "states_of_both_spins_at_fermi_level_per_eV_per_atom": 0.48, "plasma_energy_eV": 4.7, "root_mean_square_fermi_speed_1e6_m_per_s": 0.57, "coupling_weighted_logarithmic_mean_phonon_energy_meV": 10, "coupling_weighted_root_mean_square_phonon_energy_meV": 17, "lambda_times_mean_square_phonon_energy_meV2": 190, "phonon_energy_below_which_half_of_lambda_lies_meV": 9.3, "highest_phonon_energy_meV": 37}, "ground_state": {"method": "r²SCAN", "program": "dft", "energy_above_hull_meV_per_atom": 17, "magnetic_order": "none"}, "notes_on_the_results": {"notes": ["The anisotropic transition temperature is from equations that let the gap vary over the Fermi surface, and follow the density of states away from the Fermi level. At a quarter of that temperature, the middle 90% of the states at the Fermi level have gaps of 0.32 to 0.50 meV, a spread of 44% of their mean.", "With an eighth of the points on the mesh for the Fermi surface, λ comes out 1% higher, and the transition within 0.1 K. The full mesh's density of states is within 3% of the converged one. The phonons' own mesh wasn't refined. At q = (0, 0, 0.5), q = (0.5, 0, 0.5) and q = (0.5, 0.5, 0.5) in the reciprocal axes of the cell that is given, where a distortion would double the primitive cell, the phonons are merely interpolated, so an instability there could be missed."]}, "run_times": {"this_property": ["r²SCAN single point, 2 runs (10 atoms): 9 s (64 k-points) and 27 s (486 k-points) on 4 vCPUs (Intel Xeon).", "r²SCAN relaxation (10 atoms, 196 k-points, 4 steps): 25 s on 4 vCPUs (Intel Xeon).", "r²SCAN relaxation (10 atoms, 486 k-points, 5 steps): 18 s on 16 vCPUs (Intel Xeon).", "r²SCAN DFPT electron–phonon coupling with its ground state, Boltzmann resistivity and Eliashberg equations (10 atoms, 216 k-points, 8-point q-mesh, 4,096-point fine k- and q-mesh): 23 min on 60 vCPUs (Intel Xeon).", "Together these used 23 vCPU-hours."]}}